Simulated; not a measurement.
{"formula": "CsAgScCl6", "space_group": "C2", "property": "band gap", "method": {"name": "HSE06, without phonons or spin–orbit coupling", "program": "dft", "known_error": "We have no test on such magnets, and in our tests on 44 magnetic insulators of 3d metals HSE06 missed the measured gap by 0.7 eV on average."}, "notes": ["The least direct gap is taken within one spin.", "Coordinates of k are in the reciprocal axes of the conventional cell.", "The remaining notes are on the crystal's structure and ground state.", "r²SCAN+rVV10 can choose the wrong magnetic order, or give one to a crystal that really has none."], "caution": "The crystal's structure or ground state is in some doubt; see the notes after the results.", "structure": {"cell": {"a": 6.886, "b": 10.942, "c": 7.696, "beta": 94}, "sites": [["Cs", "2a", 0, 0, 0], ["Ag", "2b", 0, 0.3072, 0.5], ["Sc", "2b", 0, 0.6522, 0.5], ["Cl", "4c", 0.123, 0.4739, 0.6914], ["Cl", "4c", 0.1631, 0.7856, 0.713], ["Cl", "4c", 0.1953, 0.1501, 0.6656]], "relaxed_in": "r²SCAN+rVV10", "starting_structure": "a calculated one from the Alexandria database"}, "values": {"band_gap_eV": 1.5, "gap_type": "between opposite spins", "valence_top_at": "Γ", "conduction_bottom_at": "zone-boundary point k = (0, 1, 0.5)", "least_direct_gap_eV": 1.87, "least_direct_gap_at": "zone-boundary point k = (0, 1, 0.5)", "sizes_of_the_largest_moments_within_atomic_spheres_μB": {"Ag": 0.43, "Cl": 0.14}}, "ground_state": {"method": "r²SCAN+rVV10", "program": "dft", "energy_above_hull_meV_per_atom": 76, "band_gap_eV": 0.55, "magnetic_order": "ferromagnetic", "kind_of_order_is_decided_in_this_method": false}, "notes_on_the_results": {"notes": ["The valence top is in the majority spin, and the conduction bottom in the other.", "The remaining notes are on the crystal's structure and ground state.", "The magnetic order is undecided, since the lowest states are too close to rank with confidence.", "The gap depends on the order: in r²SCAN+rVV10 and on the same k-points, another state, with opposed spins and no net moment, has a gap that is 0.05 eV wider."]}, "run_times": {"this_property": ["HSE06 single point with band energies (9 atoms, 24 k-points, bands at 3 k-points, spin-polarised): 77 s on 16 vCPUs (Intel Xeon)."]}}